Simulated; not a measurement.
{"formula": "Mn9(PO4)8", "space_group": "P-1", "property": "orbital make-up of the electronic states", "method": {"name": "r²SCAN+U (U = 1.7 eV on Mn), with Löwdin's projections of the states", "program": "our DFT code", "known_error": "In our tests on eleven compounds of Cr to Ni, VASP's U, which acts on other orbitals than our DFT code's, gave the d states 1 to 9 points more of the valence edge, in one made the lowest empty state another band's, and moved the d states' centre up by up to 0.4 eV and the anion's p down by up to 0.6 in the five where those were compared, while another choice of orbitals often changes a share by 10 to 60% of itself."}, "notes": ["Our DFT code projects the states on free atoms' orbitals, made orthogonal by Löwdin's method, and our own script averages over energy, so counts and shares are approximate.", "A shell's centre is the mean energy of the middle 80% of its filled states, over all its element's atoms, and its marks are the means around their 10% and 90% points. Its count includes its share of the bonds, so a formally empty shell has one too.", "What a shell has below the lowest energy that is counted, as in the 2s bands of N, O and F, is left out, so its count can be short.", "Energies are from the valence-band top, and states are counted down to −12 eV. A shell may have gaps between its marks, so its centre is a mean and needn't be a level. Weight in a distant band can pull a mark far out, and the centre too.", "The U lowers the filled states of the shell that it acts on and raises the empty ones, so these figures depend on its size.", "The shares of the highest filled and the lowest empty state are means over any states that are degenerate with them. Those within 0.3 eV can differ, since a flatter band nearby can outweigh that state.", "The rest of the states lies in shells that aren't named, such as most elements' outer s, or in no orbital, as between the atoms. Most metals' empty p shells aren't projected on, so their neighbours' counts and shares take in part of that weight.", "The remaining notes are on the crystal's structure and ground state.", "In our tests on oxides of divalent Mn or Ni, the gap in r²SCAN with a U was mostly too narrow, by up to 1.8 eV.", "r²SCAN+U can choose the wrong magnetic order, or give one to a crystal that really has none."], "caution": "The crystal's structure or ground state is in some doubt; see the notes after the results.", "values": {"filled_shells": {"Mn 3d": {"electrons_per_atom": 5.0, "centre_eV": -3.95, "lower_mark_eV": -6.7, "upper_mark_eV": -1.6}, "P 3p": {"electrons_per_atom": 1.0, "centre_eV": -6.56, "lower_mark_eV": -7.7, "upper_mark_eV": -3.6}, "O 2p": {"electrons_per_atom": 5.0, "centre_eV": -4.39, "lower_mark_eV": -7.8, "upper_mark_eV": -1.9}}, "shares_within_0.3_eV_of_the_valence_band_top_percent": {"Mn 3d": 57, "O 2p": 34, "P 3p": 2, "the rest": 8}, "shares_within_0.3_eV_of_the_conduction_band_bottom_percent": {"Mn 3d": 54, "O 2p": 39, "P 3p": 1, "the rest": 7}, "shares_of_the_highest_filled_state_percent": {"Mn 3d": 56, "O 2p": 35, "P 3p": 2, "the rest": 8}, "shares_of_the_lowest_empty_state_percent": {"Mn 3d": 55, "O 2p": 38, "P 3p": 1, "the rest": 7}, "other_spins_edge_below_the_valence_band_top_eV": 0.5, "other_spins_edge_above_the_conduction_band_bottom_eV": 0.64, "top_and_bottom_have_opposite_spins": false}, "structure": {"cell": {"a": 8.824, "b": 8.953, "c": 9.241, "alpha": 112.61, "beta": 99.83, "gamma": 102.33}, "sites": [["Mn", "1a", 0, 0, 0], ["Mn", "1e", 0.5, 0.5, 0], ["Mn", "1f", 0.5, 0, 0.5], ["Mn", "2i", 0.1682, 0.8011, 0.5371], ["Mn", "2i", 0.2185, 0.3755, 0.4391], ["Mn", "2i", 0.2797, 0.8185, 0.0455], ["P", "2i", 0.1008, 0.5537, 0.7042], ["P", "2i", 0.1536, 0.9623, 0.2761], ["P", "2i", 0.3477, 0.1191, 0.8924], ["P", "2i", 0.4494, 0.6165, 0.3475], ["O", "2i", 0.0651, 0.364, 0.5787], ["O", "2i", 0.0588, 0.4074, 0.2927], ["O", "2i", 0.0751, 0.8225, 0.0942], ["O", "2i", 0.1064, 0.1169, 0.2767], ["O", "2i", 0.108, 0.9149, 0.4045], ["O", "2i", 0.1932, 0.5895, 0.8751], ["O", "2i", 0.211, 0.651, 0.6358], ["O", "2i", 0.2306, 0.0143, 0.9505], ["O", "2i", 0.3257, 0.2956, 0.9324], ["O", "2i", 0.3258, 0.0196, 0.708], ["O", "2i", 0.3357, 0.9784, 0.2815], ["O", "2i", 0.3663, 0.3275, 0.5765], ["O", "2i", 0.3732, 0.4436, 0.3416], ["O", "2i", 0.3764, 0.753, 0.442], ["O", "2i", 0.4203, 0.6098, 0.1753], ["O", "2i", 0.4788, 0.8469, 1.0087]], "relaxed_in": "r²SCAN+U (U = 1.7 eV on Mn)", "starting_structure": "a calculated one from the Materials Project"}, "ground_state": {"method": "r²SCAN+U", "program": "our DFT code", "energy_above_hull_meV_per_atom": 62, "magnetic_order": "ferrimagnetic", "kind_of_order_is_decided_in_this_method": false}, "notes_on_the_results": {"notes": ["The remaining notes are on the crystal's structure and ground state.", "The magnetic order is undecided, since the lowest states are too close to rank with confidence.", "The electrons with a U may settle in several states, and this is the lowest that a search found in this cell."]}, "run_times": {"this_property": ["Our DFT code, r²SCAN+U single point with density of states (49 atoms, 4×4×4 k-mesh, 7×7×7 k-mesh for the density of states, spin-polarised): 9.8 min on 16 vCPUs (AMD EPYC)."]}}